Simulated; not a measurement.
{"material": "amorphous Hf₀.₇Si₀.₃O₂ on InGaSb₂", "family": "amorphous insulators on silicon, germanium and other cubic channels", "design": {"channel": "InGaSb2", "host": "Hf", "guest": "Si", "share": 0.3, "nitrogen": 0}, "what": "one periodic stack of amorphous Hf₀.₇Si₀.₃O₂ and InGaSb₂(001), with two interfaces", "formula": "Ga24Hf40In24O126Sb40Si17", "method": "A stack is periodic, with two abrupt interfaces on InGaSb₂(001), and has no native oxide, interlayer, hydrogen or fixed charge. Both of the channel's faces end in Ga and In. The insulator has just enough extra anions to take the electrons of the faces' cut bonds. The channel is an unstrained, ordered cell of eight atoms, and not a random alloy. The insulator was melted and quenched between the faces by the learned potential PET-MAD, with every mass set to 25 u, under restraints that keep the channel whole, its back bonds free of anions, the anions apart and the film unpolarised. Then r²SCAN relaxed it for up to about eight steps at one k-point, with the channel's inner planes held, and lined up the two sides by the potentials at their atoms. The insulator's edges are medians over 6 cells of the glass alone, which PET-MAD quenched and r²SCAN relaxed. They are from PBE0 with 1/ε∞ of exact exchange, in one snapshot of PET-MAD's zero-point and 300 K vibrations. The channel's edges are HSE06's at r²SCAN's lattice, with the valence edge raised as spin–orbit coupling raises r²SCAN's. The code is our DFT code, but for the channel's lattice and spin–orbit shift and the glass's ε∞, which are VASP's.", "check_against_measurements": {"summary": "This method failed its check, against internal photoemission from one group on 12 channels and photoemission from seven groups on silicon. Between channels, a change in the insulator's conduction edge over the channel's valence edge was 0.68 eV off (root mean square), where 0.5 was allowed and predicting no change gives 0.70. A change of insulator was 0.69 eV off for electrons, against 0.64, and 0.87 for holes, against 0.92. Without silica, both were about twice as far off as predicting no change. Against internal photoemission, the conduction edges of insulators other than silica lay 0.5 eV too low on silicon, on average, and 0.5 eV too high on germanium. Barriers for holes were 0.7 eV too high on average, and Al₂O₃'s and HfO₂'s on silicon 0.9 to 2.3 eV too high. Nine of the alloy channels weren't compared, SiGe among them. The channel's gap, which the barrier for electrons subtracts, is unchecked, as are the density, the permittivity and the bonds.", "properties": {}}, "caveats": ["The potential feels no long-range field, and it sets where the ions near the interface end up, and so the interface's dipole. Melting eight pairs again in r²SCAN moved their mean barriers by up to 0.7 eV, and the standard errors leave that out.", "A stack has a gap if r²SCAN gives it over 0.3 eV at its one k-point. The others are averaged in, and the mean is unsound if they are the majority.", "By our own rule, a cell is partly crystallised if its cations' strongest Bragg peak is over half a perfect crystal's. Glassy ones have 0.15 to 0.4 of it, and some lie between.", "The hybrid's gaps of these glasses can miss those of real films by about 2 eV either way. Silica's is 9.9 eV against a measured 8.9 (Afanas'ev and Stesmans, 2000)."], "caution": "Some of these results are doubtful; see the notes after them.", "this_stack": {"electron_barrier_ev": 3.16, "hole_barrier_ev": 3.62, "r2scan_gap_at_one_k_point_ev": 0.891}, "mean_of_all_stacks": {"electron_barrier_ev": 3.314, "hole_barrier_ev": 3.467, "percent_with_a_gap": 90.0}, "partly_crystallised": false, "strongest_bragg_peak_of_the_cations": 0.142, "mean_atom_of_the_channel_faces": {"bonds_to_insulator_anions": 2.125, "bonds_to_insulator_cations": 0.125, "bonds_along_the_face": 0.0, "share_with_under_four_bonds": 0.0}, "largest_force_left_ev_angstrom": 0.1, "quench_ps": 13.8, "structure_from_learned_potential": {"lattice_angstrom": [[12.697, 0.0, 0.0], [0.0, 12.697, 0.0], [0.0, 0.0, 33.733]], "sites_fractional": [["Ga", 0.9856, 0.9707, 0.4687], ["In", 0.2176, 0.2476, 0.4853], ["Ga", 0.9548, 0.4728, 0.4618], ["In", 0.2353, 0.7432, 0.4856], ["Ga", 0.5594, 0.0522, 0.4753], ["In", 0.7536, 0.2555, 0.4673], ["Ga", 0.5234, 0.5342, 0.4691], ["In", 0.7665, 0.7802, 0.4681], ["Sb", 0.1128, 0.3726, 0.4255], ["Sb", 0.3837, 0.1347, 0.4352], ["Sb", 0.1228, 0.8638, 0.4253], ["Sb", 0.3863, 0.6488, 0.4276], ["Sb", 0.6154, 0.3837, 0.4243], ["Sb", 0.891, 0.123, 0.4247], ["Sb", 0.6175, 0.8922, 0.4237], ["Sb", 0.8726, 0.6293, 0.4197], ["Ga", 0.0027, 0.2483, 0.3767], ["In", 0.257, 0.0052, 0.3812], ["Ga", 0.0024, 0.7482, 0.3762], ["In", 0.2581, 0.5082, 0.3804], ["Ga", 0.4951, 0.2526, 0.3803], ["In", 0.7555, 0.0046, 0.376], ["Ga", 0.5034, 0.758, 0.3773], ["In", 0.7459, 0.4979, 0.3746], ["Sb", 0.1164, 0.125, 0.3294], ["Sb", 0.3836, 0.375, 0.3294], ["Sb", 0.1164, 0.625, 0.3294], ["Sb", 0.3836, 0.875, 0.3294], ["Sb", 0.6164, 0.125, 0.3294], ["Sb", 0.8836, 0.375, 0.3294], ["Sb", 0.6164, 0.625, 0.3294], ["Sb", 0.8836, 0.875, 0.3294], ["Ga", 0.0, 0.0, 0.2823], ["In", 0.25, 0.25, 0.2823], ["Ga", 0.0, 0.5, 0.2823], ["In", 0.25, 0.75, 0.2823], ["Ga", 0.5, 0.0, 0.2823], ["In", 0.75, 0.25, 0.2823], ["Ga", 0.5, 0.5, 0.2823], ["In", 0.75, 0.75, 0.2823], ["Sb", 0.1164, 0.375, 0.2353], ["Sb", 0.3836, 0.125, 0.2353], ["Sb", 0.1164, 0.875, 0.2353], ["Sb", 0.3836, 0.625, 0.2353], ["Sb", 0.6164, 0.375, 0.2353], ["Sb", 0.8836, 0.125, 0.2353], ["Sb", 0.6164, 0.875, 0.2353], ["Sb", 0.8836, 0.625, 0.2353], ["Ga", 0.0, 0.25, 0.1882], ["In", 0.25, 0.0, 0.1882], ["Ga", 0.0, 0.75, 0.1882], ["In", 0.25, 0.5, 0.1882], ["Ga", 0.5, 0.25, 0.1882], ["In", 0.75, 0.0, 0.1882], ["Ga", 0.5, 0.75, 0.1882], ["In", 0.75, 0.5, 0.1882], ["Sb", 0.1164, 0.125, 0.1412], ["Sb", 0.3836, 0.375, 0.1412], ["Sb", 0.1164, 0.625, 0.1412], ["Sb", 0.3836, 0.875, 0.1412], ["Sb", 0.6164, 0.125, 0.1412], ["Sb", 0.8836, 0.375, 0.1412], ["Sb", 0.6164, 0.625, 0.1412], ["Sb", 0.8836, 0.875, 0.1412], ["Ga", 0.9966, 0.0036, 0.0985], ["In", 0.2446, 0.2545, 0.0933], ["Ga", 0.0066, 0.494, 0.09], ["In", 0.2599, 0.7359, 0.0971], ["Ga", 0.5051, 0.0048, 0.0929], ["In", 0.7425, 0.2545, 0.0928], ["Ga", 0.5032, 0.4985, 0.0947], ["In", 0.7589, 0.7385, 0.0926], ["Sb", 0.1231, 0.3703, 0.0406], ["Sb", 0.387, 0.1348, 0.0477], ["Sb", 0.129, 0.8774, 0.0596], ["Sb", 0.3891, 0.6237, 0.0453], ["Sb", 0.6102, 0.3848, 0.0446], ["Sb", 0.8689, 0.1038, 0.0524], ["Sb", 0.6254, 0.8726, 0.0479], ["Sb", 0.9002, 0.6334, 0.0401], ["Ga", 0.0247, 0.1875, 0.0124], ["In", 0.2913, 0.9583, 0.014], ["Ga", 0.0255, 0.7982, 0.0016], ["In", 0.2863, 0.5098, 0.985], ["Ga", 0.456, 0.2827, 0.9954], ["In", 0.7917, 0.9386, 0.9977], ["Ga", 0.4973, 0.7669, 0.0015], ["In", 0.8045, 0.449, 0.0025], ["O", 0.7379, 0.5708, 0.8828], ["O", 0.7561, 0.2591, 0.74], ["Hf", 0.1617, 0.3186, 0.5839], ["O", 0.3722, 0.3723, 0.962], ["Hf", 0.7913, 0.6849, 0.9201], ["O", 0.8956, 0.7445, 0.8795], ["Hf", 0.8679, 0.8295, 0.7497], ["O", 0.0669, 0.9946, 0.7733], ["Hf", 0.2827, 0.0682, 0.6005], ["Si", 0.5404, 0.7372, 0.5992], ["O", 0.5741, 0.075, 0.6555], ["O", 0.127, 0.0821, 0.9978], ["Hf", 0.192, 0.7744, 0.6589], ["O", 0.1101, 0.358, 0.6935], ["Si", 0.8612, 0.8224, 0.8425], ["O", 0.5478, 0.2106, 0.9637], ["O", 0.7815, 0.7261, 0.5291], ["O", 0.2192, 0.8737, 0.7898], ["Hf", 0.0487, 0.218, 0.6822], ["O", 0.7634, 0.8097, 0.9532], ["Hf", 0.4143, 0.9188, 0.9236], ["Hf", 0.8548, 0.2597, 0.9331], ["O", 0.2445, 0.9028, 0.867], ["Hf", 0.7935, 0.0591, 0.8238], ["O", 0.4129, 0.6952, 0.601], ["Hf", 0.1765, 0.9568, 0.7324], ["O", 0.0329, 0.7842, 0.7443], ["Hf", 0.0447, 0.1927, 0.8659], ["O", 0.9621, 0.6562, 0.58], ["Hf", 0.975, 0.9291, 0.6478], ["O", 0.3935, 0.7689, 0.907], ["O", 0.9826, 0.5469, 0.5083], ["O", 0.7656, 0.5308, 0.5534], ["O", 0.8669, 0.3766, 0.4926], ["O", 0.3172, 0.79, 0.5355], ["O", 0.5259, 0.0271, 0.7869], ["O", 0.1047, 0.5908, 0.8941], ["O", 0.3693, 0.4956, 0.5673], ["O", 0.0731, 0.3223, 0.9028], ["Hf", 0.3147, 0.5644, 0.791], ["Si", 0.4044, 0.8288, 0.7219], ["O", 0.2495, 0.2056, 0.9564], ["O", 0.1201, 0.0667, 0.8394], ["Hf", 0.0069, 0.4701, 0.9181], ["Hf", 0.8148, 0.4636, 0.8484], ["O", 0.7275, 0.5576, 0.8052], ["Si", 0.3205, 0.4731, 0.5241], ["O", 0.7861, 0.7538, 0.8145], ["O", 0.2749, 0.2201, 0.5994], ["Hf", 0.1001, 0.9038, 0.8269], ["O", 0.9846, 0.6125, 0.7871], ["O", 0.6073, 0.6643, 0.5695], ["Hf", 0.0969, 0.5904, 0.5466], ["O", 0.1232, 0.2042, 0.5375], ["O", 0.942, 0.8826, 0.5913], ["Si", 0.4953, 0.3418, 0.8131], ["Si", 0.5164, 0.9684, 0.5605], ["O", 0.4555, 0.2194, 0.8218], ["Si", 0.9506, 0.6629, 0.6288], ["Hf", 0.448, 0.0637, 0.6878], ["Hf", 0.0869, 0.5917, 0.8325], ["O", 0.5445, 0.6995, 0.9562], ["Hf", 0.7798, 0.5526, 0.748], ["O", 0.9488, 0.1175, 0.5669], ["O", 0.4538, 0.1814, 0.7247], ["O", 0.3168, 0.0249, 0.7369], ["O", 0.59, 0.3369, 0.7805], ["Hf", 0.0657, 0.1574, 0.7765], ["Hf", 0.2464, 0.324, 0.8255], ["O", 0.9522, 0.1618, 0.9649], ["O", 0.8366, 0.707, 0.6415], ["O", 0.856, 0.3256, 0.5822], ["Si", 0.7064, 0.2803, 0.7839], ["O", 0.3313, 0.3888, 0.8808], ["O", 0.4086, 0.0701, 0.8958], ["Hf", 0.8907, 0.4396, 0.5471], ["O", 0.3823, 0.4002, 0.8006], ["O", 0.39, 0.5694, 0.9347], ["O", 0.8396, 0.6864, 0.7327], ["O", 0.4466, 0.5123, 0.6559], ["Si", 0.0636, 0.0903, 0.5495], ["Hf", 0.2339, 0.3311, 0.9228], ["O", 0.8626, 0.4309, 0.7284], ["O", 0.6326, 0.6035, 0.4961], ["O", 0.9109, 0.1405, 0.8917], ["O", 0.2706, 0.9986, 0.9491], ["O", 0.0267, 0.9017, 0.895], ["Hf", 0.9576, 0.0128, 0.9296], ["O", 0.0526, 0.4431, 0.5669], ["O", 0.4145, 0.4613, 0.4932], ["O", 0.9636, 0.5069, 0.8544], ["O", 0.7564, 0.9538, 0.7816], ["O", 0.599, 0.7337, 0.642], ["O", 0.2807, 0.8321, 0.7074], ["O", 0.4927, 0.9218, 0.7115], ["O", 0.3428, 0.0453, 0.8227], ["Si", 0.0638, 0.6624, 0.7534], ["Hf", 0.7287, 0.8016, 0.6662], ["O", 0.9275, 0.3972, 0.9648], ["Si", 0.6652, 0.0449, 0.6237], ["Si", 0.6953, 0.6274, 0.5373], ["O", 0.2508, 0.3645, 0.5295], ["O", 0.1982, 0.4767, 0.8213], ["Hf", 0.2614, 0.0598, 0.8722], ["O", 0.3994, 0.8644, 0.9828], ["Hf", 0.1117, 0.4987, 0.6704], ["O", 0.6489, 0.5576, 0.719], ["O", 0.8812, 0.8834, 0.6931], ["O", 0.2102, 0.4395, 0.6237], ["O", 0.9291, 0.6162, 0.9346], ["O", 0.4047, 0.5505, 0.7452], ["Hf", 0.3511, 0.8343, 0.8247], ["O", 0.9679, 0.2417, 0.7402], ["O", 0.5248, 0.6078, 0.8834], ["Hf", 0.5988, 0.8938, 0.7658], ["O", 0.3233, 0.0475, 0.6553], ["O", 0.6538, 0.1472, 0.491], ["O", 0.9467, 0.8631, 0.8101], ["O", 0.1784, 0.6444, 0.7781], ["O", 0.0568, 0.256, 0.6222], ["O", 0.9725, 0.0828, 0.6532], ["O", 0.2255, 0.2214, 0.872], ["O", 0.1248, 0.1164, 0.7196], ["Hf", 0.5081, 0.0579, 0.8457], ["O", 0.6561, 0.0303, 0.8636], ["O", 0.6843, 0.7728, 0.884], ["O", 0.4545, 0.7275, 0.7015], ["O", 0.1115, 0.0905, 0.9166], ["O", 0.2327, 0.6202, 0.6641], ["O", 0.4196, 0.8341, 0.7695], ["O", 0.5863, 0.7724, 0.8018], ["O", 0.1617, 0.4542, 0.9487], ["O", 0.611, 0.0358, 0.5805], ["O", 0.9349, 0.1302, 0.8142], ["Si", 0.6389, 0.2815, 0.944], ["Hf", 0.3784, 0.1334, 0.7721], ["Si", 0.8643, 0.3054, 0.7205], ["O", 0.7089, 0.2261, 0.9103], ["O", 0.696, 0.8322, 0.724], ["O", 0.1001, 0.7469, 0.8479], ["O", 0.5386, 0.4028, 0.8515], ["Hf", 0.8918, 0.1983, 0.6122], ["O", 0.5611, 0.9391, 0.9356], ["Hf", 0.9359, 0.7936, 0.5445], ["O", 0.7565, 0.1311, 0.6222], ["Si", 0.1877, 0.0961, 0.9563], ["O", 0.1032, 0.7511, 0.9606], ["O", 0.5224, 0.8539, 0.5828], ["Hf", 0.3298, 0.5441, 0.62], ["O", 0.8911, 0.2727, 0.6747], ["O", 0.0847, 0.2815, 0.8186], ["O", 0.0393, 0.75, 0.6443], ["O", 0.741, 0.3058, 0.9748], ["O", 0.4032, 0.0214, 0.5698], ["O", 0.0621, 0.0177, 0.5105], ["O", 0.356, 0.677, 0.8261], ["Hf", 0.0457, 0.7362, 0.9075], ["O", 0.5863, 0.3951, 0.933], ["O", 0.7186, 0.9313, 0.6368], ["O", 0.0755, 0.5893, 0.7156], ["O", 0.1365, 0.033, 0.5834], ["O", 0.8957, 0.8731, 0.4937], ["O", 0.9527, 0.913, 0.9788], ["Si", 0.304, 0.7523, 0.5797], ["O", 0.4681, 0.9055, 0.8571], ["O", 0.824, 0.9315, 0.8641], ["O", 0.2431, 0.2148, 0.7817], ["O", 0.2294, 0.5649, 0.5126], ["Si", 0.4633, 0.6697, 0.9203], ["Hf", 0.5014, 0.5828, 0.7025], ["Hf", 0.695, 0.9232, 0.9081], ["O", 0.9833, 0.5459, 0.643], ["O", 0.1149, 0.9142, 0.6775], ["Hf", 0.6532, 0.6747, 0.8383], ["O", 0.2667, 0.8381, 0.6134], ["O", 0.8681, 0.3772, 0.8941], ["O", 0.5312, 0.9559, 0.5138], ["O", 0.0788, 0.7422, 0.5253], ["O", 0.787, 0.3546, 0.8085], ["Hf", 0.47, 0.4526, 0.9016], ["O", 0.2198, 0.6541, 0.5868], ["O", 0.7965, 0.0116, 0.9403], ["O", 0.6951, 0.1714, 0.808]]}, "structure_after_r2scan": {"lattice_angstrom": [[12.697, 0.0, 0.0], [0.0, 12.697, 0.0], [0.0, 0.0, 33.733]], "sites_fractional": [["Ga", 0.9823, 0.9691, 0.4663], ["In", 0.2165, 0.2506, 0.4813], ["Ga", 0.9518, 0.472, 0.4592], ["In", 0.2334, 0.7477, 0.4862], ["Ga", 0.5545, 0.0464, 0.4736], ["In", 0.751, 0.2524, 0.4663], ["Ga", 0.5207, 0.5354, 0.4662], ["In", 0.7636, 0.7796, 0.4672], ["Sb", 0.1106, 0.3736, 0.4232], ["Sb", 0.3801, 0.1342, 0.4352], ["Sb", 0.1197, 0.8599, 0.4246], ["Sb", 0.3867, 0.6564, 0.4268], ["Sb", 0.6128, 0.3817, 0.424], ["Sb", 0.8908, 0.1245, 0.424], ["Sb", 0.6163, 0.8904, 0.4227], ["Sb", 0.8698, 0.6305, 0.419], ["Ga", 0.0016, 0.2481, 0.3754], ["In", 0.2549, 0.0031, 0.3815], ["Ga", 0.0006, 0.7463, 0.3753], ["In", 0.2595, 0.5107, 0.3808], ["Ga", 0.4933, 0.251, 0.3799], ["In", 0.7557, 0.0051, 0.3759], ["Ga", 0.5047, 0.7584, 0.3757], ["In", 0.7437, 0.4961, 0.3746], ["Sb", 0.1164, 0.125, 0.3294], ["Sb", 0.3836, 0.375, 0.3294], ["Sb", 0.1164, 0.625, 0.3294], ["Sb", 0.3836, 0.875, 0.3294], ["Sb", 0.6164, 0.125, 0.3294], ["Sb", 0.8836, 0.375, 0.3294], ["Sb", 0.6164, 0.625, 0.3294], ["Sb", 0.8836, 0.875, 0.3294], ["Ga", 0.0, 0.0, 0.2823], ["In", 0.25, 0.25, 0.2823], ["Ga", 0.0, 0.5, 0.2823], ["In", 0.25, 0.75, 0.2823], ["Ga", 0.5, 0.0, 0.2823], ["In", 0.75, 0.25, 0.2823], ["Ga", 0.5, 0.5, 0.2823], ["In", 0.75, 0.75, 0.2823], ["Sb", 0.1164, 0.375, 0.2353], ["Sb", 0.3836, 0.125, 0.2353], ["Sb", 0.1164, 0.875, 0.2353], ["Sb", 0.3836, 0.625, 0.2353], ["Sb", 0.6164, 0.375, 0.2353], ["Sb", 0.8836, 0.125, 0.2353], ["Sb", 0.6164, 0.875, 0.2353], ["Sb", 0.8836, 0.625, 0.2353], ["Ga", 0.0, 0.25, 0.1882], ["In", 0.25, 0.0, 0.1882], ["Ga", 0.0, 0.75, 0.1882], ["In", 0.25, 0.5, 0.1882], ["Ga", 0.5, 0.25, 0.1882], ["In", 0.75, 0.0, 0.1882], ["Ga", 0.5, 0.75, 0.1882], ["In", 0.75, 0.5, 0.1882], ["Sb", 0.1164, 0.125, 0.1412], ["Sb", 0.3836, 0.375, 0.1412], ["Sb", 0.1164, 0.625, 0.1412], ["Sb", 0.3836, 0.875, 0.1412], ["Sb", 0.6164, 0.125, 0.1412], ["Sb", 0.8836, 0.375, 0.1412], ["Sb", 0.6164, 0.625, 0.1412], ["Sb", 0.8836, 0.875, 0.1412], ["Ga", 0.9959, 0.0042, 0.0975], ["In", 0.2419, 0.2564, 0.0925], ["Ga", 0.0031, 0.4978, 0.0894], ["In", 0.2559, 0.7395, 0.0953], ["Ga", 0.5049, 0.0043, 0.0922], ["In", 0.7388, 0.2567, 0.0923], ["Ga", 0.4995, 0.5032, 0.0938], ["In", 0.7547, 0.7422, 0.0908], ["Sb", 0.1132, 0.3684, 0.0387], ["Sb", 0.3848, 0.1363, 0.046], ["Sb", 0.122, 0.8778, 0.0551], ["Sb", 0.3839, 0.6266, 0.0421], ["Sb", 0.6041, 0.3856, 0.0428], ["Sb", 0.865, 0.1043, 0.0506], ["Sb", 0.6206, 0.8749, 0.0441], ["Sb", 0.8987, 0.6374, 0.0366], ["Ga", 0.0108, 0.188, 0.0066], ["In", 0.281, 0.9675, 0.0104], ["Ga", 0.0233, 0.8054, 0.994], ["In", 0.2638, 0.5001, 0.9894], ["Ga", 0.4469, 0.2857, 0.9934], ["In", 0.7894, 0.9452, 0.9949], ["Ga", 0.4868, 0.7725, 0.9976], ["In", 0.795, 0.4545, 0.0002], ["O", 0.7321, 0.577, 0.8821], ["O", 0.7531, 0.2633, 0.7337], ["Hf", 0.1592, 0.3214, 0.5793], ["O", 0.3541, 0.3729, 0.9628], ["Hf", 0.7877, 0.6932, 0.9175], ["O", 0.8896, 0.754, 0.8766], ["Hf", 0.8567, 0.8307, 0.7505], ["O", 0.0664, 0.0015, 0.7693], ["Hf", 0.2884, 0.0786, 0.5956], ["Si", 0.538, 0.7323, 0.599], ["O", 0.5701, 0.0758, 0.6499], ["O", 0.1134, 0.0837, 0.9934], ["Hf", 0.183, 0.7621, 0.6642], ["O", 0.1079, 0.3647, 0.6903], ["Si", 0.8558, 0.8377, 0.8414], ["O", 0.5346, 0.2179, 0.959], ["O", 0.7754, 0.7256, 0.528], ["O", 0.2169, 0.8784, 0.7858], ["Hf", 0.0493, 0.2201, 0.6782], ["O", 0.7551, 0.818, 0.9501], ["Hf", 0.4009, 0.9232, 0.9206], ["Hf", 0.841, 0.2644, 0.9281], ["O", 0.2373, 0.9084, 0.8623], ["Hf", 0.7909, 0.0771, 0.825], ["O", 0.4098, 0.692, 0.5994], ["Hf", 0.1793, 0.9646, 0.7298], ["O", 0.0166, 0.7856, 0.7476], ["Hf", 0.0352, 0.2013, 0.8609], ["O", 0.9557, 0.6558, 0.5777], ["Hf", 0.9717, 0.9247, 0.6476], ["O", 0.382, 0.7743, 0.9006], ["O", 0.9799, 0.5452, 0.5055], ["O", 0.7623, 0.5273, 0.5501], ["O", 0.8646, 0.375, 0.4898], ["O", 0.3078, 0.7952, 0.5376], ["O", 0.5213, 0.0432, 0.7855], ["O", 0.0994, 0.5907, 0.8866], ["O", 0.3687, 0.4972, 0.5612], ["O", 0.0685, 0.3316, 0.8966], ["Hf", 0.3104, 0.566, 0.7848], ["Si", 0.4066, 0.835, 0.721], ["O", 0.2304, 0.2087, 0.9511], ["O", 0.1134, 0.0752, 0.8347], ["Hf", 1.0, 0.4742, 0.9135], ["Hf", 0.8013, 0.4708, 0.8455], ["O", 0.7239, 0.5751, 0.804], ["Si", 0.3152, 0.4775, 0.5187], ["O", 0.7848, 0.7701, 0.8111], ["O", 0.2816, 0.2294, 0.5909], ["Hf", 0.0943, 0.9086, 0.8225], ["O", 0.9811, 0.5922, 0.775], ["O", 0.6043, 0.6585, 0.5692], ["Hf", 0.0931, 0.5926, 0.5438], ["O", 0.1191, 0.209, 0.5324], ["O", 0.9374, 0.8842, 0.5902], ["Si", 0.494, 0.3508, 0.8091], ["Si", 0.5195, 0.9615, 0.5586], ["O", 0.451, 0.231, 0.82], ["Si", 0.947, 0.664, 0.6266], ["Hf", 0.4457, 0.0691, 0.6838], ["Hf", 0.078, 0.5897, 0.8257], ["O", 0.5332, 0.7109, 0.9509], ["Hf", 0.7813, 0.5485, 0.7474], ["O", 0.9525, 0.1135, 0.5633], ["O", 0.4561, 0.1864, 0.7206], ["O", 0.3199, 0.0326, 0.7332], ["O", 0.5832, 0.3404, 0.7745], ["Hf", 0.0648, 0.1639, 0.7726], ["Hf", 0.2454, 0.3277, 0.8221], ["O", 0.9407, 0.1671, 0.958], ["O", 0.8326, 0.7048, 0.6402], ["O", 0.8578, 0.3187, 0.5776], ["Si", 0.7043, 0.2945, 0.777], ["O", 0.3305, 0.3915, 0.8777], ["O", 0.3979, 0.0757, 0.8936], ["Hf", 0.8886, 0.4379, 0.5444], ["O", 0.3809, 0.409, 0.7971], ["O", 0.3859, 0.5735, 0.929], ["O", 0.8248, 0.6892, 0.7302], ["O", 0.455, 0.515, 0.6511], ["Si", 0.067, 0.0918, 0.5446], ["Hf", 0.2279, 0.338, 0.9197], ["O", 0.8612, 0.4343, 0.7192], ["O", 0.6282, 0.6043, 0.4944], ["O", 0.8949, 0.1444, 0.884], ["O", 0.2554, 0.0031, 0.944], ["O", 0.0249, 0.9041, 0.8868], ["Hf", 0.9417, 0.0117, 0.92], ["O", 0.0501, 0.4447, 0.5646], ["O", 0.4054, 0.4621, 0.4863], ["O", 0.9463, 0.5212, 0.8488], ["O", 0.7453, 0.9715, 0.7837], ["O", 0.595, 0.7268, 0.6423], ["O", 0.2829, 0.8341, 0.7068], ["O", 0.4911, 0.9288, 0.7081], ["O", 0.3368, 0.057, 0.82], ["Si", 0.0588, 0.6655, 0.7477], ["Hf", 0.7262, 0.7975, 0.6678], ["O", 0.9116, 0.4039, 0.9579], ["Si", 0.6653, 0.0381, 0.6211], ["Si", 0.6909, 0.6253, 0.5359], ["O", 0.243, 0.371, 0.5242], ["O", 0.1945, 0.4792, 0.8163], ["Hf", 0.2519, 0.0663, 0.8687], ["O", 0.3869, 0.8699, 0.9787], ["Hf", 0.1174, 0.5016, 0.6656], ["O", 0.6467, 0.5536, 0.7198], ["O", 0.8746, 0.8805, 0.6917], ["O", 0.2107, 0.437, 0.6204], ["O", 0.9287, 0.6248, 0.9296], ["O", 0.3956, 0.5485, 0.7379], ["Hf", 0.346, 0.838, 0.822], ["O", 0.9656, 0.2454, 0.7349], ["O", 0.5196, 0.6211, 0.8778], ["Hf", 0.5962, 0.9083, 0.7657], ["O", 0.3189, 0.0605, 0.6515], ["O", 0.6485, 0.1433, 0.4876], ["O", 0.937, 0.8854, 0.8088], ["O", 0.171, 0.6441, 0.7729], ["O", 0.06, 0.2533, 0.6183], ["O", 0.9772, 0.0802, 0.6507], ["O", 0.2188, 0.2276, 0.8687], ["O", 0.1274, 0.1235, 0.716], ["Hf", 0.4995, 0.067, 0.8451], ["O", 0.6494, 0.0395, 0.8613], ["O", 0.6846, 0.7833, 0.8806], ["O", 0.4609, 0.731, 0.7046], ["O", 0.0946, 0.0935, 0.9115], ["O", 0.244, 0.6135, 0.659], ["O", 0.4199, 0.8501, 0.7684], ["O", 0.5831, 0.7852, 0.8008], ["O", 0.1492, 0.4601, 0.9447], ["O", 0.6188, 0.0254, 0.5767], ["O", 0.9327, 0.1432, 0.8095], ["Si", 0.6262, 0.2893, 0.9401], ["Hf", 0.3816, 0.1404, 0.7685], ["Si", 0.8627, 0.3083, 0.7142], ["O", 0.6937, 0.2364, 0.9049], ["O", 0.6921, 0.8425, 0.7249], ["O", 0.0879, 0.7464, 0.8394], ["O", 0.5427, 0.4166, 0.8456], ["Hf", 0.8931, 0.1923, 0.6085], ["O", 0.5478, 0.9455, 0.9321], ["Hf", 0.9297, 0.795, 0.5437], ["O", 0.7607, 0.1203, 0.6194], ["Si", 0.1703, 0.0986, 0.9514], ["O", 0.1023, 0.7582, 0.9533], ["O", 0.5222, 0.8487, 0.5819], ["Hf", 0.3358, 0.5384, 0.6156], ["O", 0.891, 0.2709, 0.6689], ["O", 0.0837, 0.288, 0.814], ["O", 0.0346, 0.7532, 0.6407], ["O", 0.7292, 0.3112, 0.9701], ["O", 0.4098, 0.021, 0.5683], ["O", 0.0656, 0.021, 0.5052], ["O", 0.3531, 0.6803, 0.8186], ["Hf", 0.0426, 0.7368, 0.9009], ["O", 0.5737, 0.4033, 0.9293], ["O", 0.711, 0.924, 0.637], ["O", 0.0918, 0.6307, 0.7036], ["O", 0.1468, 0.0379, 0.5768], ["O", 0.8913, 0.8745, 0.4923], ["O", 0.9469, 0.9161, 0.9696], ["Si", 0.296, 0.748, 0.5808], ["O", 0.4614, 0.9144, 0.8535], ["O", 0.8241, 0.9445, 0.8666], ["O", 0.2446, 0.2225, 0.7775], ["O", 0.2246, 0.5704, 0.5076], ["Si", 0.4535, 0.677, 0.9154], ["Hf", 0.5037, 0.5846, 0.6991], ["Hf", 0.6837, 0.9314, 0.9068], ["O", 0.9861, 0.548, 0.6405], ["O", 0.1093, 0.9089, 0.6792], ["Hf", 0.6463, 0.6852, 0.8362], ["O", 0.256, 0.8216, 0.6173], ["O", 0.8645, 0.3721, 0.8853], ["O", 0.5311, 0.9473, 0.5116], ["O", 0.0716, 0.7438, 0.5235], ["O", 0.7802, 0.3874, 0.7945], ["Hf", 0.4656, 0.4641, 0.8954], ["O", 0.2178, 0.6439, 0.5826], ["O", 0.7829, 0.0226, 0.9384], ["O", 0.7046, 0.196, 0.8071]]}, "definitions": "The barrier for holes is the channel's valence edge less the insulator's, and that for electrons is the insulator's conduction edge less the channel's. By our own rule, the glass's valence edge passes over one filled level for every 20 anions, which in oxides usually puts it 0.2 to 0.7 eV under the highest, and with nitrogen can put it further. Its conduction edge passes over up to as many empty levels that are spread over fewer than ten atoms.", "notes_on_the_results": {"caveats": ["The channel has next to no gap in this calculation, and any that the real one has would lower the barrier for electrons."]}, "run_times": ["r²SCAN and HSE06 on the channel's crystal in our DFT code (8 atoms): 296 s on 16 vCPUs (Intel Xeon).", "melt, quench and vibrations of the glass with PET-MAD, 6 runs (102 atoms): 1,969 to 2,621 s each on 4 vCPUs (AMD EPYC).", "r²SCAN relaxation of the glass in our DFT code, 6 runs (102 atoms): 174 to 953 s each on 16 vCPUs (AMD EPYC, Intel Xeon).", "levels of the glass in our DFT code, once with HSE06 and twice with dielectric-dependent PBE0, 6 runs (102 atoms): 341 to 704 s each on 16 vCPUs (AMD EPYC, Intel Xeon).", "melt and quench of the insulator on the channel with PET-MAD, 10 runs (271 atoms): 884 to 1,641 s each on 16 vCPUs (AMD EPYC, Intel Xeon).", "r²SCAN relaxation of the stack in our DFT code, 10 runs (271 atoms): 520 to 1,598 s each on 16 vCPUs (AMD EPYC, Intel Xeon)."]}